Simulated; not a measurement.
{"formula": "AgAuO2", "space_group": "Pmna", "property": "electric field gradients and quadrupole couplings", "method": {"name": "r²SCAN", "program": "dft", "known_error": "These runs use's own PAW data, which differ from the ground state's."}, "notes": ["The gradients are for atoms at rest. Vzz is the tensor's principal value of largest size. A coupling is the size of eQVzz/h, for the isotope's tabulated quadrupole moment Q (Stone, IAEA, INDC(NDS)-0833, 2021).", "Spin–orbit coupling is left out, which can move the gradients at and beside Au. In our tests it moved some heavy elements' by next to nothing, and Bi's in Bi₂Se₃ by over half.", "The remaining notes are on the crystal's structure and ground state.", "r²SCAN puts Cu's and Ag's filled d levels too high, so such a compound's gap is typically 0.8 to 1.5 eV too narrow, and can close."], "caution": "The crystal's structure or ground state is in some doubt; see the notes after the results.", "structure": {"cell": {"a": 5.416, "b": 5.383, "c": 4.022}, "sites": [["Ag", "2a", 0, 0, 0], ["Au", "2c", 0.5, 0.5, 0], ["O", "4g", 0.25, 0.2986, 0.25]], "relaxed_in": "r²SCAN", "starting_structure": "a calculated one from the Alexandria database"}, "values": {"sites": {"Ag": {"Vzz_1e21_V_per_m2": 18.2, "asymmetry": 0.44}, "Au": {"Vzz_1e21_V_per_m2": 19.2, "asymmetry": 0.19, "Vzz_axis": "at 84° to its shortest bond (to O)", "isotope": "197Au", "quadrupole_coupling_size_MHz": 255, "highest_NQR_line_MHz": 128}, "O": {"Vzz_1e21_V_per_m2": -13.5, "asymmetry": 0.43, "isotope": "17O", "quadrupole_coupling_size_MHz": 8.37, "highest_NQR_line_MHz": 2.43}}}, "ground_state": {"method": "r²SCAN", "program": "dft", "energy_above_hull_meV_per_atom": 13, "magnetic_order": "none"}, "notes_on_the_results": {"notes": ["By Löwdin's projections in the DFT code, Au's d orbitals hold 9.01 electrons, and dxy + dx²−y² − (dxz + dyz)/2 − dz² is −0.62, with z along the axis of Vzz. These counts move charge from anions to cations, so they compare only between sites with like neighbours, and to about 0.03 electron. A positive imbalance makes Vzz more positive, but uneven p orbitals, which aren't counted, often outweigh it.", "The gradient at Au is less sure than the known error says. Those of linear gold(I) were 11 to 38% too small, and those of square-planar gold(III) up to 1.9 mm/s off, most of all where the measured one is near zero.", "The remaining notes are on the crystal's structure and ground state.", "The crystal lies 13 meV per atom above another structure of this formula, one from the Materials Project in space group P2_1/c."]}, "run_times": {"this_property": ["r²SCAN single point with electric field gradients (8 atoms, 300 k-points): 30 s on 4 vCPUs (Intel Xeon).", "r²SCAN single point (8 atoms, 300 k-points): 6 s on 4 vCPUs (AMD EPYC).", "Together these used 2.4 vCPU-minutes."]}}